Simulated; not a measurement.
{"formula": "PbCdSn2Br8", "space_group": "P2/m", "property": "Bader charges", "method": {"name": "r²SCAN+rVV10, with Bader's analysis of the density", "program": "our DFT code", "known_error": "In our tests on over 100 crystals, our DFT code's and VASP's mean charges of an element differed by 0.01 e in the median, and by about 0.3 e at most, in perchlorates, where our DFT code's match a calculation with all the electrons."}, "notes": ["A Bader charge is not an oxidation state: in a salt it's usually smaller, and in an alloy it also counts how the atoms share the space.", "Our own script averages the atoms' charges, and gives any maximum of the density on a bond between two like atoms of a non-metal or metalloid to those atoms.", "The values leave out spin–orbit coupling.", "The remaining notes are on the crystal's structure and ground state.", "Without spin–orbit coupling, the gap in r²SCAN+rVV10 of a halide of Tl or Pb is typically about 10% too narrow."], "values": {"mean_charges_e": {"Pb": 1.22, "Cd": 1.1, "Sn": 1.22, "Br": -0.6}, "mean_basin_volumes_Å3": {"Pb": 25.5, "Cd": 17.3, "Sn": 23.5, "Br": 38.3}}, "structure": {"cell": {"a": 6.628, "b": 8.64, "c": 6.985, "beta": 90.32}, "sites": [["Pb", "1a", 0, 0, 0], ["Cd", "1b", 0, 0.5, 0], ["Sn", "2l", 0.5, 0.2596, 0.5], ["Br", "2m", 0.2511, 0, 0.6435], ["Br", "2n", 0.232, 0.5, 0.6637], ["Br", "4o", 0.247, 0.2693, 0.1465]], "relaxed_in": "r²SCAN+rVV10", "starting_structure": "a calculated one from the Alexandria database"}, "ground_state": {"method": "r²SCAN+rVV10", "program": "our DFT code", "energy_above_hull_meV_per_atom": 57, "magnetic_order": "none"}, "run_times": {"this_property": ["Our DFT code, r²SCAN+rVV10 single point with Bader charges (12 atoms, 96 k-points): 16 s on 16 vCPUs (Intel Xeon)."]}}